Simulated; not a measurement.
{"formula": "MgGa5", "space_group": "Cm", "property": "orbital make-up of the electronic states", "method": {"name": "r²SCAN, with Löwdin's projections of the states", "program": "our DFT code", "known_error": "In our tests on 61 crystals, our DFT code and VASP agreed within 0.05 eV on a centre and 1 point on a share nine times in ten, but another choice of orbitals often changes a share by 10 to 60% of itself, and typically moves a centre by 0.1 eV, or by 0.3 for an early metal's d and 0.7 for a metal's p."}, "notes": ["Our DFT code projects the states on free atoms' orbitals, made orthogonal by Löwdin's method, and our own script averages over energy, so counts and shares are approximate.", "A shell's centre is the mean energy of the middle 80% of its filled states, over all its element's atoms, and its marks are the means around their 10% and 90% points. Its count includes its share of the bonds, so a formally empty shell has one too.", "Energies are from the Fermi level, and states are counted down to −17 eV. A shell may have gaps between its marks, so its centre is a mean and needn't be a level. Weight in a distant band can pull a mark far out, and the centre too.", "Densities of states are of both spins, and are converged to about 5%, except beside narrow peaks and in dips. Those at the Fermi level are averaged over about 0.1 eV, so beside a steep edge they take in its tail.", "The rest of the states lies in shells that aren't named, such as most elements' outer s, or in no orbital, as between the atoms. Most metals' empty p shells aren't projected on, so their neighbours' counts and shares take in part of that weight."], "caution": "The crystal's structure or ground state is in some doubt; see the notes after the results.", "structure": {"cell": {"a": 10.408, "b": 3.017, "c": 7.644, "beta": 114.84}, "sites": [["Mg", "2a", 0, 0, 0], ["Ga", "2a", 0.007, 0, 0.6038], ["Ga", "2a", 0.2899, 0, 0.6731], ["Ga", "2a", 0.3992, 0, 0.2632], ["Ga", "2a", 0.6891, 0, 0.3393], ["Ga", "2a", 0.712, 0, 0.9409]], "relaxed_in": "r²SCAN", "starting_structure": "a calculated one from the Alexandria database"}, "values": {"filled_shells": {"Ga 4s": {"electrons_per_atom": 1.3, "centre_eV": -5.44, "lower_mark_eV": -9.9, "upper_mark_eV": -1.2}, "Ga 4p": {"electrons_per_atom": 2.0, "centre_eV": -4.05, "lower_mark_eV": -9.0, "upper_mark_eV": -0.7}}, "states_at_the_fermi_level_per_eV_per_atom": 0.35, "mean_states_per_eV_per_atom_in_ranges_from_the_fermi_level": {"−1.5 to 0 eV": 0.36, "−0.3 to 0 eV": 0.35, "0 to 0.3 eV": 0.35, "0 to 1.5 eV": 0.37}, "shares_at_the_fermi_level_percent": {"Ga 4p": 69, "Ga 4s": 24, "the rest": 7}, "states_at_the_fermi_level_per_eV_per_atom_of_its_element": {"Ga 4s": 0.1, "Ga 4p": 0.29}}, "ground_state": {"method": "r²SCAN", "program": "our DFT code", "energy_above_hull_meV_per_atom": 129, "magnetic_order": "none"}, "notes_on_the_results": {"notes": ["Within 1.5 eV of the Fermi level the density of states, per eV and atom and averaged over about 0.1 eV, is highest (0.41) at the upper end of that range. Within 1.5 eV of the Fermi level it is lowest (0.34) at −0.30 eV.", "The remaining notes are on the crystal's structure and ground state.", "Another structure of this formula, one from the Materials Project in space group C2/m, lies 22 meV per atom below the crystal."]}, "run_times": {"this_property": ["Our DFT code, r²SCAN single point with density of states (6 atoms, 12×12×12 k-mesh, 23×23×23 k-mesh for the density of states): 4.1 min on 16 vCPUs (Intel Xeon)."]}}